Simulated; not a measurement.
{"formula": "NiAl", "space_group": "Pm-3m", "property": "the elastic constants, and the bulk, shear and Young's moduli", "method": {"name": "small strains, starting from the crystal as relaxed in rev-vdW-DF2", "program": "VASP 6.6.1", "run_in": "rev-vdW-DF2", "as_run": ["VASP strained the relaxed crystal, in rev-vdW-DF2."], "in_general": "The cell is strained slightly along each independent direction, its atoms are relaxed, and the elastic constants are read from the stresses, in the ground state's own method and magnetic order. The moduli are Hill's means for a dense polycrystal at 0 K. They say how a perfect crystal gives at first, and nothing of when it yields or breaks. Our DFT code, VASP or ABINIT gives the forces and stresses, and our own scripts fit the constants to them. Outside our DFT code they also relax the atoms, and they correct VASP's stress for its cutoff."}, "notes": ["VASP strained the relaxed crystal, in rev-vdW-DF2."], "caution": "Some of these results are doubtful; see the notes after them.", "structure": {"cell": {"a": 2.879}, "sites": [["Ni", "1a", 0, 0, 0], ["Al", "1b", 0.5, 0.5, 0.5]], "relaxed_in": "rev-vdW-DF2", "starting_structure": "a measured one from the Crystallography Open Database"}, "values": {"bulk_modulus_in_GPa": 165, "shear_modulus_in_GPa": 74, "Young's_modulus_in_GPa": 192}, "notes_on_the_results": {"notes": ["Elastic constants in GPa (atoms relaxed under strains of about 2%): C₁₁ = 214, C₁₂ = 141, C₄₄ = 117.", "A polycrystal, by Hill's mean: bulk modulus 165 GPa, shear modulus 73.7 GPa, Young's modulus 192 GPa, Poisson's ratio 0.31. The crystal is so anisotropic that the mean is only a rough guide, since Reuss's and Voigt's bounds put the shear modulus between 62.4 and 84.9 GPa."]}, "run_times": {"this_calculation": ["The learned potential PET-OMat, finite-difference Hessian to precondition DFT's relaxation, 2 runs (2 atoms): 1 s each on 4 vCPUs (Intel Xeon).", "VASP, rev-vdW-DF2 relaxation in a fixed cell for the elastic constants, 2 runs (2 atoms, 28×28×28 k-mesh, 1 step): 3.0 to 3.2 min each on 16 vCPUs (AMD EPYC).", "Together these used 1.7 vCPU-hours."]}}